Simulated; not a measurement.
{"formula": "CoPdP2O7", "space_group": "C2", "property": "altermagnetism and spin splitting", "method": {"name": "r²SCAN+U (U = 2.3 eV on Co)", "program": "dft", "known_error": "Its classing of a given order agreed with a second analysis for all 137 antiferromagnets in our tests, so it is as sure as the calculated order and structure."}, "notes": ["These values belong to the calculated collinear order, which may well not be the real one, and another order would have others.", "In the calculated order, spins are opposed in all of the Co–Co pairs at 4.57 Å and in none at 5.46 Å. The real crystal's pattern can be another.", "The remaining notes are on the crystal's structure and ground state.", "In our tests on oxides, the gap in r²SCAN with a U missed measured ones by 0.5 eV on average, and was about as often too wide as too narrow.", "r²SCAN+U can choose the wrong magnetic order, or give one to a crystal that really has none."], "values": {"is_altermagnet": false, "largest_spin_moment_within_a_sphere_μB": 2.58}, "structure": {"cell": {"a": 6.957, "b": 8.409, "c": 4.569, "beta": 107.74}, "sites": [["Co", "2a", 0, 0, 0], ["Pd", "2a", 0, 0.6241, 0], ["P", "4c", 0.1935, 0.3226, 0.414], ["O", "2b", 0, 0.3786, 0.5], ["O", "4c", 0.1352, 0.8154, 0.2771], ["O", "4c", 0.1673, 0.1636, 0.2647], ["O", "4c", 0.223, 0.4608, 0.2116]], "relaxed_in": "r²SCAN+U (U = 2.3 eV on Co)", "starting_structure": "a calculated one from the Open Quantum Materials Database"}, "ground_state": {"method": "r²SCAN+U", "program": "dft", "energy_above_hull_meV_per_atom": 60, "magnetic_order": "antiferromagnetic"}, "notes_on_the_results": {"notes": ["It isn't an altermagnet, since a translation takes one spin's atoms to the other's, which makes the two spins' bands the same at every k-point. None of the orders that were searched is one."]}}